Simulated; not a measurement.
{"formula": "BaLaZrN3", "space_group": "P2_1/m", "property": "relaxed structure and formation energy", "method": {"name": "r²SCAN", "program": "dft", "known_error": "On compounds other than oxides and halides in our tests, it missed measured formation enthalpies by 0.06 eV per atom and volumes by 1.6% on average. Its competing phases and elements may have used one too. Put on one zero, their energies agreed within 0.13 meV per atom in nine of ten, but about one magnetic run in fifty ended in another state."}, "notes": ["A learned potential took the relaxation's first steps, and DFT finished it. No distortion of lower symmetry was looked for, except any that an order of spins or orbitals brings, so the crystal may be unstable against one.", "The hull is built from a list of measured and predicted phases of these elements, in the same method. Most of those were relaxed by a learned potential and then loosely by DFT, which in a few left the potential's cell as it was.", "In our tests the cohesive energies of 22 transition metals missed by 0.4 eV per atom on average, and a compound carries its elements' errors in proportion.", "A label such as N1 counts that element's sites, in the structure's order.", "The formation energy is relative to bcc Ba, double hcp La, ω-Zr (lower in r²SCAN than its usual form) and N₂ molecules.", "Our list of phases has no other structure of this formula, so none was compared.", "The gap in r²SCAN is typically 20 to 30% too narrow, by our tests."], "values": {"formation_energy_eV_per_atom": -1.479, "energy_above_hull_meV_per_atom": 54, "cohesive_energy_eV_per_atom": 5.82, "band_gap_eV": 1.17, "gap_is_direct": true, "least_direct_gap_eV": 1.17, "density_g_per_cm3": 6.41, "volume_Å3_per_atom": 17.67, "magnetic_order": "none", "dimensions_of_bonding": 3, "is_polar": false, "nearest_neighbours_Å": {"Zr–N": 2.09, "La–N": 2.52, "Ba–N": 2.84}, "neighbours": {"Ba": "7 N (5 at 2.84 to 2.87 and 2 at 3.27 Å) [1 more N at 3.90 Å]", "La": "6 N at 2.52 to 2.73 Å, 2 Zr at 3.34 Å, 2 Ba at 3.66 Å and 6 La (2 at 3.73, 2 at 3.80 and 2 at 3.82 Å) [distorted LaN₆ trigonal prism; 1 more N at 3.58 Å]", "Zr": "5 N at 2.09 to 2.32 Å, 2 Zr at 3.33 Å and 2 La at 3.34 Å [ZrN₅ trigonal bipyramid]", "N1": "1 Zr at 2.25 Å, 3 La (1 at 2.52 and 2 at 2.59 Å) and 2 Ba at 2.85 Å", "N2": "1 Zr at 2.09 Å, 3 La (1 at 2.55 and 2 at 2.73 Å) and 2 Ba at 2.84 Å", "N3": "3 Zr (2 at 2.15 and 1 at 2.32 Å) and 3 Ba (1 at 2.87 and 2 at 3.27 Å)"}, "shortest_distances_of_other_pairs_Å": {"Ba–Zr": 3.65, "Ba–Ba": 3.8}, "lowest_mixture_of_other_formulas": [{"formula": "BaZrN2", "space_group": "P4/nmm", "share_of_atoms": 0.667, "formation_energy_eV_per_atom": -1.534, "structure_is_from": "the Materials Project"}, {"formula": "LaN", "space_group": "I4mm", "share_of_atoms": 0.333, "formation_energy_eV_per_atom": -1.531, "structure_is_from": "our own calculations"}], "energy_above_that_mixture_meV_per_atom": 54}, "structure": {"cell": {"a": 6.348, "b": 3.802, "c": 9.007, "beta": 102.67}, "sites": [["Ba", "2e", 0.137, 0.25, 0.186], ["La", "2e", 0.7413, 0.25, 0.4581], ["Zr", "2e", 0.3802, 0.25, 0.8538], ["N", "2e", 0.0802, 0.25, 0.6659], ["N", "2e", 0.5469, 0.25, 0.6775], ["N", "2e", 0.6824, 0.25, 0.0534]], "relaxed_in": "r²SCAN", "before_relaxation": {"source": "a calculated one from the Alexandria database", "space_group": "P2_1/m", "cell": {"a": 6.377, "b": 3.825, "c": 9.068, "beta": 102.59}, "sites": [["Ba", "2e", 0.1389, 0.25, 0.1867], ["La", "2e", 0.7416, 0.25, 0.4583], ["Zr", "2e", 0.3788, 0.25, 0.8535], ["N", "2e", 0.0807, 0.25, 0.6635], ["N", "2e", 0.5461, 0.25, 0.6759], ["N", "2e", 0.6845, 0.25, 0.0527]]}}, "notes_on_the_results": {"notes": ["Through its 7 N, Ba shares faces with 2 Ba, edges with 2 Ba, 4 La and 5 Zr, and corners with 4 La and 3 Zr. Through its 6 N, La shares edges with 4 Ba, 6 La and 2 Zr, and corners with 4 Ba and 2 Zr. Through its 5 N, Zr shares edges with 5 Ba, 2 La and 2 Zr, and corners with 3 Ba, 2 La and 2 Zr (Zr–N–Zr 124°).", "The LaN in the mixture lies 12 meV per atom below a measured form, which is in space group Fm-3m (COD 1537959).", "No moments survive from a start with parallel spins.", "The band gap is direct, at Γ."]}, "run_times": {"relaxation_and_ground_state": ["The learned potential PET-MAD, first guess at the structure, which DFT may not use (12 atoms): 16 s on 4 vCPUs (AMD EPYC).", "r²SCAN single point, 2 runs (12 atoms): 10 s (48 k-points, spin-polarised) and 30 s (168 k-points) on 4 vCPUs.", "r²SCAN relaxation (12 atoms, 48 k-points, 7 steps): 18 s on 4 vCPUs (AMD EPYC).", "r²SCAN single point with band energies (12 atoms, 48 k-points, bands at 116 k-points): 9 s on 16 vCPUs (AMD EPYC).", "r²SCAN single point with band energies (12 atoms, 48 k-points, bands at 11 k-points): 11 s on 4 vCPUs (AMD EPYC).", "Together these used 8.1 vCPU-minutes."]}}